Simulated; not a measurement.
{"material": "amorphous Y₄₁Si₂₂Lu₂₁Hf₁₆ oxide", "nominal_atomic_percent": {"Hf": 5.95, "Lu": 7.81, "O": 62.83, "Si": 8.18, "Y": 15.24}, "how_its_cells_were_made": "The learned potential PET-MAD-S 1.6 cooled 6 melts of about 100 atoms (starting temperature 3600 to 4200 K) at 80 to 250 K/ps, with its pressure corrected to DFT's, to 45% of their starting temperature, and then to 300 K in a few ps. VASP, in r²SCAN+rVV10 without spin, then relaxed each glass's atoms and volume at 0 K. Springs kept the hot anions from pairing. So fast a quench leaves more disorder than a real glass has, and the composition may really crystallise or unmix.", "cell": "Number 2 of 6. One cell's values scatter about the glass's.", "atoms_in_the_cell": {"Hf": 6, "Lu": 8, "O": 61, "Si": 8, "Y": 14}, "structure": {"method": "A learned potential's quench, last relaxed in r²SCAN+rVV10 by our DFT code.", "cubic_cell_side_angstrom": 11.022, "positions_angstrom": {"Hf": [[3.78, 4.01, 2.18], [5.07, 1.86, 10.45], [2.43, 4.2, 9.61], [9.77, 9.98, 6.49], [6.75, 9.36, 0.95], [0.46, 0.84, 4.38]], "Lu": [[0.9, 6.5, 3.05], [4.09, 6.82, 10.6], [8.62, 3.5, 10.67], [10.99, 1.14, 9.63], [1.87, 3.6, 4.76], [8.17, 7.08, 10.15], [8.82, 7.99, 3.22], [8.9, 2.25, 6.76]], "O": [[1.47, 4.74, 7.91], [4.5, 6.38, 2.75], [2.11, 4.71, 2.92], [4.98, 8.25, 1.2], [1.59, 1.68, 5.84], [10.25, 0.01, 2.38], [1.65, 10.52, 7.95], [10.42, 6.98, 9.7], [6.85, 2.87, 7.49], [1.72, 8.07, 7.28], [6.27, 5.93, 6.86], [8.2, 1.52, 2.41], [7.4, 0.41, 6.79], [6.14, 6.07, 10.63], [10.88, 8.35, 3.19], [5.59, 4.19, 3.17], [10.05, 4.01, 6.05], [1.83, 10.98, 3.31], [7.46, 9.65, 2.74], [8.34, 4.46, 1.53], [3.66, 0.46, 9.63], [0.6, 9.87, 5.68], [3.82, 7.35, 5.36], [3.87, 5.7, 8.77], [1.65, 2.35, 9.29], [8.29, 5.15, 9.24], [3.44, 4.81, 0.33], [4.31, 9.11, 3.57], [4.11, 2.25, 1.13], [9.87, 5.64, 3.87], [6.97, 8.8, 10.01], [3.77, 4.41, 5.68], [8.66, 9.15, 5.09], [4.84, 1.39, 6.73], [7.93, 7.57, 1.2], [5.54, 0.73, 3.93], [9.65, 0.66, 5.35], [5.28, 10.78, 0.38], [3.42, 2.53, 3.64], [0.98, 5.68, 5.28], [2.42, 7.85, 2.14], [2.84, 10.41, 0.94], [10.87, 6.42, 1.24], [6.59, 3.1, 10.46], [0.29, 10.17, 10.6], [9.68, 6.49, 6.49], [8.27, 10.74, 0.36], [3.29, 9.86, 5.94], [5.88, 8.95, 5.78], [9.7, 2.86, 8.74], [9.82, 1.76, 0.32], [4.17, 3.06, 9.08], [0.08, 2.65, 3.71], [1.83, 6.77, 10.4], [9.78, 0.28, 8.06], [0.37, 4.6, 10.35], [3.52, 8.87, 9.93], [7.65, 2.59, 4.86], [6.22, 0.78, 9.01], [7.22, 6.67, 4.02], [8.72, 8.8, 7.82]], "Si": [[6.25, 1.35, 7.49], [4.4, 8.87, 5.22], [3.99, 7.91, 2.47], [1.86, 9.55, 6.65], [3.81, 10.28, 10.69], [10.35, 5.5, 5.41], [9.15, 0.7, 1.39], [0.35, 6.17, 10.8]], "Y": [[2.76, 6.1, 6.88], [3.81, 0.54, 2.64], [2.87, 1.39, 7.73], [10.3, 4.93, 8.25], [6.69, 5.78, 1.83], [5.37, 2.62, 4.85], [7.95, 10.46, 9.08], [1.25, 8.71, 9.41], [7.57, 0.17, 4.26], [9.02, 3.43, 3.36], [7.59, 7.57, 6.31], [0.89, 9.69, 1.79], [5.34, 5.82, 4.84], [6.0, 4.67, 8.7]]}}, "density": {"method": "The volume that VASP's r²SCAN+rVV10 gave after the learned potential's quench.", "known_error": "It was 4% from the measured density (root mean square) in 45 oxide glasses and dense films.", "g_per_cm3": 6.1}, "thermal_conductivity": {"method": "Calculated by the harmonic theory of Allen and Feldman, in r²SCAN+rVV10 without spin, by our plane-wave PAW DFT code. That relaxed the cell's atoms again at its volume, to 0.003 eV/Å, and found its force constants by perturbation theory, at 500 eV and Γ. They were interpolated to 4×4×4 wavevectors, with the long-ranged forces of the Born charges. A mode's diffusivity sums its couplings to the others by the heat flux, and we gave that sum's delta function a Gaussian's standard deviation of 1.1 meV, which is four spacings of the lower half of the modes. The modes have Bose–Einstein statistics, and the structure is frozen at every temperature. Anharmonicity, the long free paths of sound waves, any electrons' heat and a film's interfaces are left out.", "known_error": "It usually reads low, and it failed its check on films. For about 55 bulk oxide glasses at room temperature, it gave a median 0.8 of the measured value, and 0.65 to 1.1 for eight in ten. About a quarter of those were measured as diffusivities, which we multiplied by our own heat capacities. For 19 oxide and nitride films the median was 0.8 too, but that range was 0.5 to 1.6, and it predicted the changes between one laboratory's films no better than assuming none. In–Zn and In–Ga–Zn oxides read 0.45 to 0.75, and no oxide of Hf or Zr could be checked. Other temperatures are nearly unchecked, and the cold values can be much lower still, as Si₃N₄'s was at 100 K.", "at_300_k_w_per_m_k": 0.664, "along_x_y_and_z_at_300_k_w_per_m_k": [0.657, 0.669, 0.668], "by_temperature_w_per_m_k": {"100 K": 0.36, "150 K": 0.48, "200 K": 0.564, "250 K": 0.623, "300 K": 0.664, "400 K": 0.716, "500 K": 0.744, "600 K": 0.761}}, "dielectric_response": {"method": "Perturbation theory in r²SCAN+rVV10 by our DFT code, on a shifted 2×2×2 mesh, with the ions' part from the harmonic modes at Γ. One soft mode can dominate that part in a cell.", "known_error": "These weren't themselves checked against measurements. In 356 oxide cells both constants were a median 2% above those of a method in VASP, whose static constant erred by about 25% against measured oxides. That one was 1.6 to 1.8 times too high for five of nine films with much La or Zr, and only 0.4 to 0.6 of the four highest measured constants, those of Nb₂O₅, SrTa₂O₆, LaLuO₃ and a bismuth borate.", "electronic_dielectric_constant": 3.52, "static_dielectric_constant": 13.3, "mean_born_charges_e": {"Hf": 4.62, "Lu": 3.63, "O": -2.2, "Si": 3.19, "Y": 3.72}}, "notes_on_the_results": {"remarks": ["1 of the 6 melts showed Bragg peaks at first, and ended amorphous only when cooled again, faster."]}, "run_times": ["r²SCAN+rVV10 relaxation, perturbation theory with a field and Allen–Feldman sums in our DFT code (97 atoms): 725 s on 16 vCPUs (AMD EPYC)."]}